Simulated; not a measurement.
{"formula": "PdTi2S6", "space_group": "P-1", "property": "lattice thermal conductivity", "of": {"temperature_K": 600}, "method": {"name": "the phonons' Boltzmann equation with three-phonon, four-phonon and isotope scattering, and wave-like tunnelling between branches, on forces from r²SCAN+rVV10", "program": "The DFT code, phono3py 4.13 and FourPhonon 1.3, with our own scripts for the force constants", "known_error": "In our test of r²SCAN+rVV10 near 300 K on 14 crystals of layers or chains, and none of molecules, it was typically a factor of 1.4 from the measured value, and mostly too high."}, "notes": ["The crystal is taken as perfectly ordered, and any mixing of its elements on one kind of site, as in a solid solution, would usually lower the conductivity, and greatly if their masses differ widely.", "The conductivity is a mean over directions, for the perfect lattice as it is at 0 K, whether or not that survives to this temperature.", "The force constants were fitted to the forces in 158 randomly displaced supercells, with Born charges found by perturbation theory with r²SCAN.", "Across weak bonds the value is the least sure: in three layered crystals, other random supercells moved it by 11 to 24%, and the ratio of the best direction to the worst by up to 37%.", "The strongest bonds set the cubic forces' share, which says little of a loosely held atom.", "The carriers' medians are weighted by the heat that each mode carries, and that of the free path needn't be the product of the other two. These medians follow whichever modes still carry the heat, so more scattering can raise them.", "The carriers' speed along a direction is only its part that way, and the figures that name no direction are of the mean.", "Branches are counted from the lowest at each wavevector.", "The phonons' mesh has 1,197 wavevectors, and a listed mode's share of the heat is that of all its equivalent wavevectors together. The modes nearest Γ also stand for the longer waves that the mesh misses, so their shares, and those of the lowest frequencies, depend on the mesh.", "Tunnelling between branches is in the conductivity, and is left out of the shares of the heat and of the medians.", "An element's sites are numbered in the order in which the structure lists them.", "Wavevectors q are in the reciprocal axes of the conventional cell."], "caution": "The crystal's structure or ground state is in some doubt; see the notes after the results.", "structure": {"cell": {"a": 3.252, "b": 5.92, "c": 9.701, "alpha": 101.96, "beta": 97.04, "gamma": 104.46}, "sites": [["Pd", "1a", 0, 0, 0], ["Ti", "2i", 0.434, 0.0582, 0.7274], ["S", "2i", 0.0368, 0.8335, 0.4494], ["S", "2i", 0.1082, 0.3062, 0.8809], ["S", "2i", 0.1766, 0.2362, 0.2373]], "relaxed_in": "r²SCAN+rVV10", "starting_structure": "a calculated one from the Alexandria database"}, "values": {"conductivity_W_per_m_K": 3.7, "conductivity_by_axis_W_per_m_K": {"a": 7.7, "b": 1.3, "c": 2.9}, "principal_conductivities_W_per_m_K": [0.8, 2.7, 7.7], "isotopically_pure_conductivity_W_per_m_K": 3.8, "conductivity_in_100_nm_grains_W_per_m_K": 3.0, "conductivity_by_axis_within_one_100_nm_grain_W_per_m_K": {"a": 6.3, "b": 0.97, "c": 2.3}, "frequency_below_which_heat_is_carried_in_100_nm_grains_cm-1": {"50%": 81, "90%": 218}, "percent_of_heat_by_the_lowest_three_branches_in_100_nm_grains": 48, "lattice_thermal_diffusivity_mm2_per_s": 1.8, "isochoric_heat_capacity_MJ_per_m3_K": 2.07, "heat_carriers": {"median_free_path_nm": 13, "median_speed_km_per_s": 2.8, "median_lifetime_ps": 4.2, "percent_of_heat_capacity_that_carries_half_the_heat": 2.3}, "heat_carriers_along_the_best_direction": {"median_speed_km_per_s": 2.9, "median_lifetime_ps": 3.2, "percent_of_heat_capacity_that_carries_half_the_heat": 2.1}, "heat_carriers_along_the_worst_direction": {"median_speed_km_per_s": 1.4, "median_lifetime_ps": 19, "percent_of_heat_capacity_that_carries_half_the_heat": 0.12}, "frequency_below_which_heat_is_carried_cm-1": {"50%": 65, "90%": 204}, "percent_of_heat_by_frequency_cm-1": {"0 to 25": 9, "25 to 50": 31, "50 to 75": 16, "75 to 100": 11, "100 to 125": 7, "125 to 150": 7, "150 to 175": 4, "175 to 200": 4, "200 to 225": 5, "225 to 250": 2, "over 250": 5}, "percent_of_heat_by_branch": {"1": 16, "2": 19, "3": 21, "4": 5, "5": 10, "6": 3, "7 to 27": 25}, "modes_that_carry_the_most_heat": [{"branch": 3, "at": "q = (1/19, 0, 0)", "equivalent_wavevectors": 2, "frequency_cm-1": 38, "speed_km_per_s": 6.3, "lifetime_ps": 28, "percent_of_heat": 2.4}, {"branch": 3, "at": "q = (1/19, −1/9, 0)", "equivalent_wavevectors": 2, "frequency_cm-1": 38, "speed_km_per_s": 6.1, "lifetime_ps": 26, "percent_of_heat": 2.3}, {"branch": 3, "at": "q = (1/19, 1/9, −1/7)", "equivalent_wavevectors": 2, "frequency_cm-1": 41, "speed_km_per_s": 5.5, "lifetime_ps": 23, "percent_of_heat": 1.2}, {"branch": 3, "at": "q = (1/19, 0, −1/7)", "equivalent_wavevectors": 2, "frequency_cm-1": 40, "speed_km_per_s": 5.7, "lifetime_ps": 17, "percent_of_heat": 1.1}, {"branch": 1, "at": "q = (0, 1/9, 0)", "equivalent_wavevectors": 2, "frequency_cm-1": 12, "speed_km_per_s": 2.3, "lifetime_ps": 82, "percent_of_heat": 1.1}, {"branch": 3, "at": "q = (1/19, 1/9, 0)", "equivalent_wavevectors": 2, "frequency_cm-1": 42, "speed_km_per_s": 5.4, "lifetime_ps": 21, "percent_of_heat": 1.0}, {"branch": 3, "at": "q = (0, 1/9, 0)", "equivalent_wavevectors": 2, "frequency_cm-1": 19, "speed_km_per_s": 2.7, "lifetime_ps": 50, "percent_of_heat": 0.9}, {"branch": 3, "at": "q = (0, 1/9, −1/7)", "equivalent_wavevectors": 2, "frequency_cm-1": 32, "speed_km_per_s": 5.2, "lifetime_ps": 12, "percent_of_heat": 0.8}], "heat_capacity_weighted_anharmonic_linewidth_percent_of_frequency": 3.6, "cubic_forces_at_classical_thermal_displacements_percent_of_harmonic": 24, "four_phonon_percent_of_heat_carrying_phonons_scattering": 13, "tunnelling_percent_of_conductivity": 7}, "ground_state": {"method": "r²SCAN+rVV10", "program": "dft", "energy_above_hull_meV_per_atom": 121, "magnetic_order": "none"}, "notes_on_the_results": {"notes": ["The direction of the lowest principal value lies along the normal to a and c.", "The conductivity would be 16% higher without four-phonon scattering, and 5% lower in the relaxation-time approximation.", "Our own correction for the longest sound waves, which phono3py's mesh samples poorly, gives 8% of the conductivity.", "The grains' walls are taken to scatter every phonon. The conductivity in grains includes 0.26 W/(m K) of tunnelling, which was calculated again with the walls' scattering added to the modes' widths. The values by axis within one grain include tunnelling.", "Tunnelling isn't calculated again for the mean values without four-phonon scattering and with one isotope of each element, but is held at 0.26 W/(m K).", "By the fitted force constants, the lowest optical mode at Γ is 82 cm⁻¹, moving the atoms mostly along a, with 59% of its kinetic energy on S (32% on S3 and 24% on S2) and 41% on Ti; and the lowest mode of the waves that double the cell, at q = (0, 0, 1/2), is 33 cm⁻¹, moving the atoms mostly along b, with 43% of its kinetic energy on Pd, 39% on S (20% on S2 and 18% on S3) and 17% on Ti. Under 40 cm⁻¹ the fit can be off by tens of cm⁻¹, and can hide a weak instability. A mode can be low because its atoms are heavy, so these shares needn't show which atom is held most loosely.", "A separate calculation of its harmonic spectrum, by frozen waves, found no imaginary mode at its own wavevectors.", "The remaining notes are on the crystal's structure and ground state.", "At its size, the gap in r²SCAN+rVV10 is typically 20 to 40% too narrow, by our tests, and can be under half the real one."]}, "run_times": {"this_property": ["Drawing of randomly displaced supercells: 1 s on 4 vCPUs (AMD EPYC).", "r²SCAN+rVV10 single point, 128 runs: from 6 s (45 atoms, 5 k-points) to 38 s (45 atoms, 3×3×3 k-mesh) on 16 vCPUs, summing to 27 min.", "r²SCAN+rVV10 single point, 34 runs (27 atoms): from 11 s (10 k-points) to 24 s (12 k-points) on 4 vCPUs (Intel Xeon), summing to 9.5 min.", "r²SCAN DFPT permittivity and Born charges with their ground state (9 atoms, 240 k-points, further k-points of its own for the field's response): 1.8 min on 16 vCPUs (Intel Xeon).", "phono3py and FourPhonon, phonon Boltzmann transport with three-phonon scattering and randomly sampled four-phonon processes, after a fit of force constants to given forces (9 atoms, 1,197 three-phonon q-points): 12 min on 16 vCPUs (AMD EPYC).", "Together these used 11 vCPU-hours."]}}